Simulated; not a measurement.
{"formula": "Ca5PtGa2", "space_group": "I4/mcm", "property": "Bader charges", "method": {"name": "r²SCAN, with Bader's analysis of the density", "program": "our DFT code", "known_error": "In our tests on over 100 crystals, our DFT code's and VASP's mean charges of an element differed by 0.01 e in the median, and by about 0.3 e at most, in perchlorates, where our DFT code's match a calculation with all the electrons."}, "notes": ["A Bader charge is not an oxidation state: in a salt it's usually smaller, and in an alloy it also counts how the atoms share the space.", "Our own script averages the atoms' charges, and gives any maximum of the density on a bond between two like atoms of a non-metal or metalloid to those atoms.", "Electrons between the atoms, as in an electride, count as an atom's unless the density has a maximum there.", "The values leave out spin–orbit coupling."], "values": {"mean_charges_e": {"Ca": 1.26, "Pt": -2.87, "Ga": -1.69}, "mean_basin_volumes_Å3": {"Ca": 17.0, "Pt": 56.1, "Ga": 38.4}, "electrons_outside_the_atoms_per_formula_unit": 0.04}, "structure": {"cell": {"a": 7.512, "c": 15.486}, "sites": [["Ca", "4c", 0, 0, 0], ["Ca", "16l", 0.1774, 0.6774, 0.1508], ["Pt", "4a", 0, 0, 0.25], ["Ga", "8h", 0.3847, 0.8847, 0]], "relaxed_in": "r²SCAN", "starting_structure": "a calculated one from the Alexandria database"}, "ground_state": {"method": "r²SCAN", "program": "our DFT code", "energy_above_hull_meV_per_atom": 78, "magnetic_order": "none"}, "notes_on_the_results": {"notes": ["The density has maxima away from the nuclei, whose 0.04 electrons per formula unit belong to no atom."]}, "run_times": {"this_property": ["Our DFT code, r²SCAN single point with Bader charges (16 atoms, 200 k-points): 26 s on 4 vCPUs (AMD EPYC)."]}}